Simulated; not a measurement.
{"formula": "Hf4PdAl", "space_group": "I422", "property": "plasma frequency and Fermi velocity", "method": {"name": "r²SCAN", "program": "The DFT code and BoltzTraP2 26.3.1", "known_error": "In our tests on 28 metals, its plasma frequencies missed the measured ones by 13% in the median and were mostly too high, most of all in the magnets Fe and FeSn, at 1.7 and 2.6 times the measured."}, "notes": ["BoltzTraP2 interpolated the bands from 196 irreducible k-points. The sums over the Fermi surface are at 300 K, without spin–orbit coupling. The plasma frequency is Drude's, unscreened. All electrons are taken to have one mean free path λ, which isn't calculated. Correlations that make electrons heavier are left out."], "values": {"plasma_frequency_eV": 2.49, "rms_fermi_velocity_1e5_m_per_s": 2.13, "resistivity_times_mean_free_path_1e-16_ohm_m2": 19.4, "lowest_plasma_frequency_eV": 2.0, "highest_plasma_frequency_eV": 3.25, "resistivity_times_mean_free_path_along_best_axis_1e-16_ohm_m2": 12.6, "resistivity_times_mean_free_path_along_worst_axis_1e-16_ohm_m2": 26.6}, "structure": {"cell": {"a": 6.773, "c": 5.176}, "sites": [["Hf", "8j", 0.3462, 0.8462, 0.25], ["Pd", "2a", 0, 0, 0], ["Al", "2b", 0, 0, 0.5]], "relaxed_in": "r²SCAN", "starting_structure": "a calculated one from the Alexandria database"}, "ground_state": {"method": "r²SCAN", "program": "dft", "energy_above_hull_meV_per_atom": 67, "magnetic_order": "none"}, "notes_on_the_results": {"notes": ["The plasma frequency is 2.00 eV in the ab plane and 3.25 along c, with a root mean square of 2.49. On their own k-mesh, these sums have 1.04 states per eV and atom at the Fermi level.", "The resistivity times λ is 26.6 × 10⁻¹⁶ Ω m² in the ab plane and 12.6 along c, with a harmonic mean of 19.4."]}, "run_times": {"this_property": ["r²SCAN single point with band energies, 2 runs (6 atoms, 360 k-points): 22 s (bands at 75 k-points) and 35 s (bands at 196 k-points) on 4 vCPUs (Intel Xeon).", "r²SCAN single point with band energies (6 atoms, 360 k-points, bands at 320 k-points): 18 s on 16 vCPUs (AMD EPYC).", "BoltzTraP2, band interpolation and Boltzmann transport, 2 runs (6 atoms, 6 bands): 4 s (196 irreducible k-points) and 5 s (75 irreducible k-points) on 4 vCPUs (AMD EPYC).", "Together these used 9.2 vCPU-minutes."]}}